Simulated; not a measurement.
{"formula": "Rb2MnTiS4", "space_group": "Fddd", "property": "refractive index and optical absorption", "method": {"name": "r²SCAN+rVV10 by independent particles, moved to HSE06's gap, without excitons, local fields, phonons or spin–orbit coupling", "program": "dft", "known_error": "We have no test on magnets, and in our tests on 54 other crystals with direct gaps over 1.2 eV, it missed the refractive index measured below the gap by 3% on average."}, "notes": ["In a magnet one shift for all transitions is crude, and those within an ion's own shell, which colour many such crystals, are missing.", "The onsets share the error of HSE06's gap. In our tests on 44 magnetic insulators of 3d metals, HSE06 missed the measured gap, mostly an edge of absorption, by 0.7 eV on average, and was usually too wide.", "Coordinates of k are in the reciprocal axes of the conventional cell.", "The remaining notes are on the crystal's structure and ground state.", "Without a U, the gap in r²SCAN+rVV10 of a compound with moments on an open d shell can be several times too narrow.", "r²SCAN+rVV10 can choose the wrong magnetic order, or give one to a crystal that really has none."], "values": {"refractive_index_at_long_wavelengths": 2.06, "electronic_permittivity": 4.26, "refractive_index_at_589_nm": 2.18, "refractive_index_at_589_nm_by_polarisation": {"along a": 2.34, "along b": 2.11, "along c": 2.09}, "birefringence_at_long_wavelengths": 0.213, "birefringence_at_589_nm": 0.249, "abbe_number": null, "onset_of_direct_absorption_at_1_per_μm_eV": 2.69, "onset_above_band_gap_eV": 0.51, "onset_of_direct_absorption_at_10_per_μm_eV": 3.57, "direct_absorption_at_589_nm_per_μm": 0, "efficiency_of_an_ideal_solar_cell_0.5_μm_thick_by_direct_absorption_percent": 5.7}, "structure": {"origin_choice": 2, "cell": {"a": 5.81, "b": 13.29, "c": 23.426}, "sites": [["Rb", "16g", 0.125, 0.125, 0.3019], ["Mn", "8a", 0.125, 0.125, 0.125], ["Ti", "8b", 0.125, 0.125, 0.625], ["S", "32h", 0.113, 0.2768, 0.8219]], "relaxed_in": "r²SCAN+rVV10", "starting_structure": "a calculated one from the Alexandria database"}, "ground_state": {"method": "r²SCAN+rVV10", "program": "dft", "energy_above_hull_meV_per_atom": 30, "magnetic_order": "antiferromagnetic"}, "notes_on_the_results": {"notes": ["Every transition is moved up by 1.12 eV, which makes the least direct gap 2.69 eV, as in HSE06. The band gap in HSE06 is 2.19 eV, and without phonons nothing is absorbed between the two.", "The transition across r²SCAN+rVV10's least direct gap, at a point near k = (0.28, 0, 0), is weak: its Kane energy 2|p|²/m is 0.08 eV, as a mean over polarisations (0.00 along a, 0.10 along b and 0.13 along c). The first transition at that point whose mean Kane energy is 1 eV or more lies 2.11 eV higher.", "Some polarisation reaches 1 per μm at 2.69 eV, and at 2.80 eV all of them do, a spread of 0.11 eV. By axis, it is first reached at 2.80 eV along a, 2.69 eV along b and 2.69 eV along c.", "Up to 10 eV, the mean ε₂, smoothed by 0.1 eV, has 5 peaks, of which the lowest in energy and the most prominent are 0.47 at 2.8 eV, 4.2 at 4.1 eV, 4.8 at 5.3 eV and 4.6 at 6.2 eV.", "The mean index rises by 0.1244 from 656 to 486 nm, for an Abbe number of 9.5, which doesn't count, since the crystal absorbs at or near those wavelengths.", "Sunlight (AM1.5G) offers 10.8 mA/cm² above the band gap of 2.19 eV, of which a film 500 nm thick on a mirror, with no reflection at its front, absorbs 3.3 by direct transitions. With only the radiative loss of a perfect absorber with that gap, a film's efficiency would be 5.7%. With so indirect a gap a real film also absorbs with a phonon's help, as silicon does, and could be far more efficient."]}, "run_times": {"this_property": ["HSE06 single point with band energies (16 atoms, 24 k-points, bands at 2 k-points, spin-polarised): 79 s on 16 vCPUs (AMD EPYC).", "r²SCAN+rVV10 single point with independent-particle optics (16 atoms, 120 k-points, 170 bands, k·p interpolation between the k-points, spin-polarised): 3.7 min on 16 vCPUs (Intel Xeon).", "r²SCAN+rVV10 single point with independent-particle optics (16 atoms, 120 k-points, 1 k-point for the optics, 50 empty bands, spin-polarised): 2.1 min on 16 vCPUs (Intel Xeon).", "Together these used 1.9 vCPU-hours."]}}